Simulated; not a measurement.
{"formula": "PdAg2Zn", "space_group": "P4/mmm", "property": "Bader charges", "method": {"name": "r²SCAN, with Bader's analysis of the density", "program": "our DFT code", "known_error": "In our tests on over 100 crystals, our DFT code's and VASP's mean charges of an element differed by 0.01 e in the median, and by about 0.3 e at most, in perchlorates, where our DFT code's match a calculation with all the electrons."}, "notes": ["A Bader charge is not an oxidation state: in a salt it's usually smaller, and in an alloy it also counts how the atoms share the space.", "Our own script averages the atoms' charges, and gives any maximum of the density on a bond between two like atoms of a non-metal or metalloid to those atoms.", "Electrons between the atoms, as in an electride, count as an atom's unless the density has a maximum there."], "structure": {"cell": {"a": 3.906, "c": 4.101}, "sites": [["Pd", "1a", 0, 0, 0], ["Ag", "2e", 0, 0.5, 0.5], ["Zn", "1c", 0.5, 0.5, 0]], "relaxed_in": "r²SCAN", "starting_structure": "a calculated one from the Alexandria database"}, "values": {"mean_charges_e": {"Pd": -0.34, "Ag": -0.05, "Zn": 0.43}, "mean_basin_volumes_Å3": {"Pd": 17.4, "Ag": 16.3, "Zn": 12.7}}, "ground_state": {"method": "r²SCAN", "program": "our DFT code", "energy_above_hull_meV_per_atom": 95, "magnetic_order": "none"}, "run_times": {"this_property": ["Our DFT code, r²SCAN single point with Bader charges (4 atoms, 3,168 k-points): 31 s on 4 vCPUs (Intel Xeon)."]}}